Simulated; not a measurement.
{"formula": "AsSe2", "space_group": "C2", "property": "self-trapping of a carrier as a small polaron", "of": {"carrier": "hole"}, "method": {"name": "r²SCAN+rVV10 supercell at one k-point, searched from several distortions in PBEsol, with the carrier's self-interaction avoided by taking its energy from an orbital of the distorted, neutral cell and its forces from a run with a twentieth of it, and corrected for the cell's size", "program": "VASP 6.6.1, with our DFT code for the permittivities, and pydefect 0.10.1 for the correction", "known_error": "In 34 cases in oxides and halides, of which only three were free holes, it agreed with measurement on whether a carrier traps itself."}, "notes": ["A starting distortion around a single atom was calculated for Se, and for no other element. A lower state may have been missed, since the starting structures covered three of the four sites of Se.", "Only a few of the crystal's bonds and sites were distorted, so a trap elsewhere isn't ruled out.", "The remaining notes are on the crystal's structure and ground state.", "The gap in r²SCAN+rVV10 is typically 20 to 30% too narrow, by our tests."], "values": {"trapping_energy_eV": 0.0}, "structure": {"cell": {"a": 15.449, "b": 4.167, "c": 11.925, "beta": 124.1}, "sites": [["As", "4c", 0.1322, 0, 0.4403], ["As", "4c", 0.1841, 0.9133, 0.059], ["Se", "4c", 0.0333, 0.2789, 0.932], ["Se", "4c", 0.0916, 0.3678, 0.5662], ["Se", "4c", 0.168, 0.7924, 0.8515], ["Se", "4c", 0.2039, 0.3793, 0.3512]], "relaxed_in": "r²SCAN+rVV10", "starting_structure": "a calculated one from the Alexandria database"}, "ground_state": {"method": "r²SCAN+rVV10", "program": "our DFT code", "energy_above_hull_meV_per_atom": 15, "magnetic_order": "none"}, "notes_on_the_results": {"notes": ["The supercell has 48 atoms, and its images lie 9.9 Å apart. In that cell, at one mean-value k-point, away from Γ, VASP relaxed six starting distortions with PBEsol, in which none bound the hole, and then the likeliest of them with r²SCAN+rVV10. In r²SCAN+rVV10, at that k-point, the undistorted cell's highest filled orbital is 84% on Se and 16% on As, counting only what lies within spheres about the atoms.", "No self-trapped hole was found. Held on a bonded pair of Se that were 2.37 Å apart, it costs 0.12 eV more than a free hole at the valence-band top, and is on the verge of spreading out. So the trapping energy is given as 0. A large polaron, wider than the cell, isn't ruled out."]}, "run_times": {"this_property": ["Our DFT code, r²SCAN single point, 2 runs (12 atoms): 17 s (36 k-points) and 41 s (120 k-points) on 4 vCPUs (AMD EPYC).", "Our DFT code, r²SCAN single point with band energies (12 atoms, 36 k-points, bands at 84 k-points): 17 s on 16 vCPUs (AMD EPYC).", "Our DFT code, r²SCAN single point with band energies, 3 runs (12 atoms, 36 k-points): from 14 s (bands at 15 k-points) to 24 s (bands at 36 k-points) on 4 vCPUs (AMD EPYC), summing to 53 s.", "Our DFT code, r²SCAN DFPT Γ-point phonons, permittivity and Born charges with their ground state (12 atoms, 80 k-points, further k-points of its own for the field's response): 1.8 min on 16 vCPUs (AMD EPYC).", "pydefect, finite-size charge corrections: 3 s on 4 vCPUs (AMD EPYC)."]}}